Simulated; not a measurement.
{"formula": "Ir2NiSi", "space_group": "I4/mcm", "property": "band gap", "method": {"name": "HSE06, without phonons or spin–orbit coupling", "program": "dft", "known_error": "In our tests HSE06 closed several narrow gaps, of up to 0.3 eV, and an optical one of 0.75 eV. A zero can also be false where the real crystal has a lower symmetry."}, "notes": ["An atomic sphere holds only a third to three quarters of a 4d or 5d ion's spin."], "caution": "Some of these results are doubtful; see the notes after them.", "values": {"band_gap_eV": 0.0, "sizes_of_the_largest_moments_within_atomic_spheres_μB": {"Ni": 0.77, "Ir": 0.14}}, "structure": {"cell": {"a": 5.223, "c": 7.585}, "sites": [["Ir", "8h", 0.1878, 0.6878, 0], ["Ni", "4a", 0, 0, 0.25], ["Si", "4b", 0, 0.5, 0.25]], "relaxed_in": "r²SCAN", "starting_structure": "a calculated one, made by putting other elements into a structure from the Materials Project or the Crystallography Open Database and relaxing it with the learned potential PET-OMat"}, "ground_state": {"method": "r²SCAN", "program": "dft", "energy_above_hull_meV_per_atom": 2, "band_gap_eV": 0.0, "band_gap_with_spin_orbit_eV": 0.0, "magnetic_order": "ferromagnetic"}, "notes_on_the_results": {"notes": ["Neither spin has a gap at the Fermi level in HSE06.", "HSE06's run for the gap ends with other moments than the ground state's: the net moment per formula unit goes from 0.52 to 0.87 μB.", "The remaining notes are on the crystal's structure and ground state.", "DFT often gives a metal weak moments that the real one lacks, so this one's may not be real."]}, "run_times": {"this_property": ["HSE06 single point with band energies (8 atoms, 5×5×5 k-mesh, bands at 10 k-points, spin-polarised): 4.1 min on 16 vCPUs (AMD EPYC).", "HSE06 single point (8 atoms, 5×5×5 k-mesh, spin-polarised): 49 s on 16 vCPUs (AMD EPYC).", "Together these used 79 vCPU-minutes."]}}